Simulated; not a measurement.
{"material": "α-In₂Se₃-type Al₂Te₃ (fourfold side up) on α-In₂Se₃-type Al₂Te₃ (fourfold side down), antiparallel", "series": ["One layer on α-In₂Se₃-type Al₂Te₃ (fourfold side down), antiparallel, on a common lattice: the upper layer changes", "α-In₂Se₃-type Al₂Te₃ (fourfold side up) on one layer, antiparallel, on a common lattice: the lower layer changes", "Bilayers of one compound, of α-In₂Se₃'s type, in which one layer is the mirror image of the other: the compound changes"], "method": "Plane-wave PAW DFT in VASP, with static nuclei and a dipole correction, for a free-standing stack. It's relaxed in r²SCAN+rVV10 at 380 eV and 12×12 k-points, and again in each of rev-vdW-DF2, optB86b-vdW and LDA, on that method's own lattice. The lattice is the lone layer's. HSE06-D3(BJ) gives single points on the r²SCAN+rVV10 structures, at 350 eV and 6×6 k-points. Levels are generalised Kohn–Sham ones, on the mesh and the lines of symmetry, or for HSE06 on its mesh and at the main method's edges and valleys. Spin–orbit coupling is left out unless it's named, and starts with spin were tried in r²SCAN+rVV10. Each layer's type of structure is assumed, and it may never have been made in that form. The whole upper layer is shifted along the cell's long diagonal, and at each shift only its mean place in the plane is held. Each stacking keeps its symmetry, which in the hollows is threefold. Barriers and stresses are read from a Fourier series through those energies and slopes. Real bilayers switch by moving their walls, so the barrier gives no coercive field. The FFT grids are set by hand, so that compared runs share them, and VASP warns wherever one is under its accurate size.", "definitions": "In the eclipsed stacking the facing anions lie over each other, and the hollow ones are a third and two thirds of the cell's long diagonal from it. A stacking's letters are its planes' sites from the bottom, with capitals for the anions and a space between layers. Two layers are parallel if the sites run the same way from the first plane of each to its second. The binding energy is against the layers alone on the same lattice, per area of one interface, and a spacing is between the facing planes of atoms. The potential's step is the electrostatic potential in the vacuum above less that below, and so is positive where the dipole points up. An electron's vacuum level is that much higher below than above. The polarisation is the dipole per area, which is ε₀ times the step. The moved electrons are those that cross the middle of a gap as the layers are put together.", "known_errors": ["Against measurements, r²SCAN+rVV10's mean absolute error, as a share of their mean, is 16% for the steps of BN's and four dichalcogenides' parallel stacks of 2 to 6 layers (chiefly Wang et al., arXiv:2108.07659, and Cao et al., arXiv:2407.20303; 14 values, mostly too low; 18% in changes between like cases, with 13 of 16 the right way; mark met); 2.8% for a BN bilayer's steps up to 1.7 GPa (arXiv:2609.30491; 5 values, mostly too high; 13% in changes between like cases, with 10 of 10 the right way; mark met); 6% for the splittings at K between the layers of WSe₂ (2 values; 36% in changes between like cases, with 1 of 1 the right way; mark met); 7% for bilayers' shear modes (10 values, mostly too low; 29% in changes between like cases, with 4 of 4 the right way; mark met); 6% for their breathing modes (7 values, mostly too low; 48% in changes between like cases, with 5 of 5 the right way; mark met); 51% for a shear wall's width in WS₂ (Weston et al., arXiv:1911.12664, who don't define it; 1 value, too high; mark missed); 0.3% for hexagonal layers' lattice constants, against their bulk crystals' (11 values, mostly too high; 2.2% in changes between like cases, with 53 of 53 the right way; mark met); 1.6% for the distances between layers' middles, against their bulk crystals' (13 values, mostly too high; 3.4% in changes between like cases, with 67 of 67 the right way; mark met). The marks are our own, and were set beforehand.", "Barriers and binding energies weren't checked against measurements. In an early sample of these bilayers, the bridge's energy differs from the RPA's by 6% (40 cases, and 30% at worst) in r²SCAN+rVV10, and by 77% (40 cases, mostly above, and 124% at worst) in HSE06-D3(BJ). Neither the RPA nor HSE06-D3(BJ) has its own spacings, on which that energy depends steeply.", "The LDA has no long-range dispersion. Its binding energies in an early sample of bilayers differ from r²SCAN+rVV10's by 34% (144 cases, mostly below, and 50% at worst).", "In an early sample, Quantum ESPRESSO differs from VASP by 7% (47 cases, mostly below, and at worst −9.9 against +1.9 mV) in the step, and 11% (56 cases, mostly below, and 18% at worst) in the bridge's energy. Each such percentage is the sum of the differences' sizes over the sum of the values'. A later case can differ by more than the sample's worst.", "A Janus layer's own step differs between the codes through Quantum ESPRESSO's potentials, which were made for PBE. In one MoSSe layer its step is 11% under VASP's with PseudoDojo's and 5% over with SG15's, while harder potentials move VASP's by under 2%.", "Band edges and gaps weren't checked against measurements. These methods' gaps, HSE06's included, are usually under a free layer's quasiparticle gap.", "Sliding needn't be the easiest way out of a hollow, since a layer of this type can also change into its β form. "], "layers_from_the_bottom": [{"layer": "α-In₂Se₃-type Al₂Te₃ (fourfold side down)", "structure": "of α-In₂Se₃'s type", "r²SCAN+rVV10": {"own_lattice_constant_A": 4.085, "strain_percent": 0.0, "size_of_its_own_step_V": 1.431}}, {"layer": "α-In₂Se₃-type Al₂Te₃ (fourfold side up)", "structure": "of α-In₂Se₃'s type", "r²SCAN+rVV10": {"own_lattice_constant_A": 4.085, "strain_percent": 0.0, "size_of_its_own_step_V": 1.431}}], "symmetry": "The two hollow stackings are each other's mirror images, with the same energy and opposite dipoles. So only the first is listed, and the bridge and the eclipsed stacking have no vertical dipole.", "lattice_constant_A": {"r²SCAN+rVV10": 4.085, "rev-vdW-DF2": 4.094, "optB86b-vdW": 4.09, "LDA": 4.035}, "binding_energy_in_the_lower_hollow_meV_per_A2": {"r²SCAN+rVV10": 15.77, "LDA": 10.57}, "stackings": {"first hollow": {"sites": "AbBcA BaCcB", "spacing_A": {"r²SCAN+rVV10": 3.521, "rev-vdW-DF2": 3.371, "optB86b-vdW": 3.374, "LDA": 3.239}, "potential's_step_mV": {"r²SCAN+rVV10": 41.7, "rev-vdW-DF2": 56.5, "optB86b-vdW": 54.6, "LDA": 64.8, "HSE06-D3(BJ)": 36.6}, "upward_force_left_on_the_upper_layer_eV_per_A_per_cell": {"HSE06-D3(BJ)": -0.135}, "electrons_moved_up_1e12_per_cm2": {"r²SCAN+rVV10": [-0.76]}, "rise_of_the_mean_potential_at_the_atoms_between_the_layers_mV": {"r²SCAN+rVV10": 37.4, "rev-vdW-DF2": 51.6, "rev-vdW-DF2 with spin–orbit coupling": 54.8, "optB86b-vdW": 49.9, "LDA": 59.4, "HSE06": 32.5}, "shear_mode_of_rigid_layers_per_cm": {"r²SCAN+rVV10": 11.4, "optB86b-vdW": 12.4, "LDA": 13.2}, "breathing_mode_of_rigid_layers_per_cm": {"r²SCAN+rVV10": 20.3, "rev-vdW-DF2": 21.2, "optB86b-vdW": 21.2, "LDA": 22.0}, "gap_eV": {"r²SCAN+rVV10": 1.061, "rev-vdW-DF2": 0.74, "rev-vdW-DF2 with spin–orbit coupling": 0.643, "optB86b-vdW": 0.759, "LDA": 0.636, "HSE06": 1.352}, "valence_and_conduction_edges_against_the_vacuum_above_eV": {"r²SCAN+rVV10": [-4.373, -3.312], "rev-vdW-DF2": [-4.376, -3.636], "rev-vdW-DF2 with spin–orbit coupling": [-4.301, -3.658], "optB86b-vdW": [-4.329, -3.57], "LDA": [-4.296, -3.66], "HSE06": [-4.539, -3.187]}, "their_places": {"r²SCAN+rVV10": ["0.30 of the way from Γ to M, with 68% and 32% on the layers from the bottom", "0.91 of the way from Γ to M, with 29% and 71% on the layers from the bottom"], "rev-vdW-DF2 with spin–orbit coupling": ["0.26 of the way from Γ to M, with 75% and 25% on the layers from the bottom", "0.91 of the way from Γ to M, with 18% and 82% on the layers from the bottom"], "HSE06": ["0.30 of the way from Γ to M, with 65% and 35% on the layers from the bottom", "0.91 of the way from Γ to M, with 32% and 68% on the layers from the bottom"]}}, "bridge": {"sites": "midway between the hollows", "energy_over_the_first_hollow_meV_per_cell": {"r²SCAN+rVV10": 18.52, "LDA": 22.61, "HSE06-D3(BJ)": 35.24}, "spacing_A": {"r²SCAN+rVV10": 3.67, "LDA": 3.405}, "upward_force_left_on_the_upper_layer_eV_per_A_per_cell": {"HSE06-D3(BJ)": -0.127}}, "eclipsed": {"sites": "AbBcA AcBbA", "energy_over_the_first_hollow_meV_per_cell": {"r²SCAN+rVV10": 86.94, "LDA": 87.13, "HSE06-D3(BJ)": 159.04}, "spacing_A": {"r²SCAN+rVV10": 4.308, "rev-vdW-DF2": 4.166, "optB86b-vdW": 4.161, "LDA": 4.123}, "upward_force_left_on_the_upper_layer_eV_per_A_per_cell": {"HSE06-D3(BJ)": -0.095}}}, "sliding_between_the_hollows": {"change_in_the_step_from_the_first_to_the_second_mV": {"r²SCAN+rVV10": -83.4, "rev-vdW-DF2": -113.0, "optB86b-vdW": -109.2, "LDA": -129.5, "HSE06-D3(BJ)": -73.3}, "half_the_change_in_polarisation_pC_per_m": {"r²SCAN+rVV10": 0.369, "rev-vdW-DF2": 0.5, "optB86b-vdW": 0.484, "LDA": 0.573, "HSE06-D3(BJ)": 0.324}, "methods_agree_on_that_change's_sign": "yes", "barrier_from_the_lower_hollow_meV_per_cell": {"r²SCAN+rVV10": 18.53, "LDA": 22.61}, "barrier_from_the_lower_hollow_meV_per_A2": {"r²SCAN+rVV10": 1.282, "LDA": 1.603}, "largest_shear_stress_out_of_the_lower_hollow_MPa": {"r²SCAN+rVV10": 278.0, "LDA": 346.0}}, "lone_wall_between_opposite_domains": {"model": "These are worked out from each method's sliding curve and the layer's stiffness, by the continuum Frenkel–Kontorova model of two flat sheets that share the strain, and not from a cell with a wall in it. A shear wall runs along the slip, and a tensile one across it. The width is the slip over its steepest gradient.", "layer's_C11_and_C12_N_per_m": {"r²SCAN+rVV10": [85.0, 28.7], "rev-vdW-DF2": [76.6, 26.4], "optB86b-vdW": [77.4, 26.6], "LDA": [80.4, 27.4]}, "shear_wall's_energy_eV_per_nm": {"r²SCAN+rVV10": 0.738, "optB86b-vdW": 0.746, "LDA": 0.784}, "shear_wall's_width_nm": {"r²SCAN+rVV10": 4.37, "optB86b-vdW": 3.84, "LDA": 3.74}, "tensile_wall's_energy_eV_per_nm": {"r²SCAN+rVV10": 1.282, "optB86b-vdW": 1.302, "LDA": 1.367}, "tensile_wall's_width_nm": {"r²SCAN+rVV10": 7.58, "optB86b-vdW": 6.7, "LDA": 6.52}}, "r²SCAN+rVV10_along_the_long_diagonal": {"shift_from_the_eclipsed_stacking_A": [0.0, 1.179, 2.358, 2.948, 3.537], "energy_meV_per_cell": [86.94, 51.43, 0.0, 10.14, 18.52], "spacing_A": [4.308, 3.87, 3.521, 3.567, 3.67], "potential's_step_mV": [0.0, 18.3, 41.7, 33.9, 0.0]}, "r²SCAN+rVV10_structure_in_the_first_hollow": {"cell_A": [[3.5375, -2.0424, 0.0], [3.5375, 2.0424, 0.0], [0.0, 0.0, 31.0]], "fractional_positions": {"Te": "0.0000 0.0000 0.2222; 0.3333 0.3333 0.3443; 0.0000 0.0000 0.4432; 0.3333 0.3333 0.5568; 0.6667 0.6667 0.6556; 0.3333 0.3333 0.7778", "Al": "0.3333 0.3333 0.2624; 0.6667 0.6667 0.3990; 0.0000 0.0000 0.6010; 0.6667 0.6667 0.7376"}}, "run_times": ["r²SCAN+rVV10 relaxation in VASP, 3 runs (5 atoms): 109 to 354 s each on 8 vCPUs (AMD EPYC, Intel Xeon).", "r²SCAN+rVV10 relaxation in VASP, 4 runs (5 to 10 atoms): 287 to 433 s each on 16 vCPUs (AMD EPYC).", "r²SCAN+rVV10 relaxation in VASP, 4 runs (10 atoms): 737 to 1,336 s each on 32 vCPUs (AMD EPYC).", "r²SCAN+rVV10 single point and bands in VASP (10 atoms): 131 s on 32 vCPUs (AMD EPYC).", "r²SCAN+rVV10 single points in VASP (10 atoms): 851 s on 16 vCPUs (AMD EPYC).", "rev-vdW-DF2 relaxation in VASP, 6 runs (5 to 10 atoms): 62 to 344 s each on 8 vCPUs (AMD EPYC, Intel Xeon).", "rev-vdW-DF2 relaxation in VASP, 3 runs (10 atoms): 394 to 554 s each on 16 vCPUs (AMD EPYC, Intel Xeon).", "rev-vdW-DF2 single point and bands in VASP (10 atoms): 113 s on 16 vCPUs (AMD EPYC).", "rev-vdW-DF2 single point and bands with spin–orbit coupling in VASP (10 atoms): 457 s on 32 vCPUs (AMD EPYC).", "rev-vdW-DF2 single points in VASP (10 atoms): 531 s on 8 vCPUs (Intel Xeon).", "optB86b-vdW relaxation in VASP, 6 runs (5 to 10 atoms): 93 to 377 s each on 8 vCPUs (AMD EPYC, Intel Xeon).", "optB86b-vdW relaxation in VASP, 3 runs (10 atoms): 390 to 534 s each on 16 vCPUs (AMD EPYC, Intel Xeon).", "optB86b-vdW single point and bands in VASP (10 atoms): 93 s on 16 vCPUs (AMD EPYC).", "optB86b-vdW single points in VASP (10 atoms): 437 s on 8 vCPUs (AMD EPYC).", "LDA relaxation in VASP, 6 runs (5 to 10 atoms): 36 to 281 s each on 8 vCPUs (AMD EPYC, Intel Xeon).", "LDA relaxation in VASP, 3 runs (10 atoms): 220 to 469 s each on 16 vCPUs (AMD EPYC).", "LDA single point and bands in VASP (10 atoms): 85 s on 16 vCPUs (AMD EPYC).", "LDA single points in VASP (10 atoms): 319 s on 8 vCPUs (Intel Xeon).", "HSE06-D3(BJ) single point in VASP, 3 runs (10 atoms): 294 to 542 s each on 32 vCPUs (AMD EPYC).", "r²SCAN+rVV10 single points with spin in VASP (10 atoms): 647 s on 16 vCPUs (AMD EPYC).", "r²SCAN+rVV10 single points of the layers, together and alone, in VASP (10 atoms): 208 s on 16 vCPUs (AMD EPYC)."]}